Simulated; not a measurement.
{"formula": "(NH4)2Mn(SO4)F3", "space_group": "P2_1/c", "property": "a calculation that gave no result", "of": {"calculation": "magnetocrystalline anisotropy", "settings": {"functional": "r2SCAN", "self-consistent": false}}, "method": {"name": "magnetocrystalline anisotropy, for the crystal as relaxed in r²SCAN+U+rVV10 (U = 1.7 eV on Mn)", "program": "dft"}, "notes": ["The remaining notes are on the crystal's structure and ground state.", "In our tests on oxides, the gap in r²SCAN with a U missed measured ones by 0.5 eV on average, and was about as often too wide as too narrow.", "r²SCAN+U+rVV10 can choose the wrong magnetic order, or give one to a crystal that really has none."], "structure": {"cell": {"a": 7.345, "b": 11.012, "c": 8.724, "beta": 91.79}, "sites": [["N", "4e", 0.1821, 0.1849, 0.329], ["N", "4e", 0.3103, 0.6837, 0.8262], ["H", "4e", 0.052, 0.1541, 0.3479], ["H", "4e", 0.1773, 0.2229, 0.8126], ["H", "4e", 0.236, 0.6614, 0.9201], ["H", "4e", 0.2292, 0.1416, 0.2344], ["H", "4e", 0.2552, 0.6455, 0.7288], ["H", "4e", 0.2623, 0.165, 0.4242], ["H", "4e", 0.3176, 0.7763, 0.816], ["H", "4e", 0.4408, 0.6504, 0.843], ["Mn", "2a", 0, 0, 0], ["Mn", "2b", 0.5, 0, 0], ["S", "4e", 0.2503, 0.4996, 0.1954], ["O", "4e", 0.1107, 0.0606, 0.7901], ["O", "4e", 0.1659, 0.5957, 0.1017], ["O", "4e", 0.3408, 0.0922, 0.6037], ["O", "4e", 0.3893, 0.5601, 0.3018], ["F", "4e", 0.0334, 0.6576, 0.4516], ["F", "4e", 0.2425, 0.0039, 0.1021], ["F", "4e", 0.4728, 0.1569, 0.9429]], "relaxed_in": "r²SCAN+U+rVV10 (U = 1.7 eV on Mn)", "starting_structure": "a measured one from the Crystallography Open Database"}, "ground_state": {"method": "r²SCAN+U+rVV10", "program": "dft", "energy_above_hull_meV_per_atom": 1, "magnetic_order": "antiferromagnetic"}, "notes_on_the_results": {"notes": ["The anisotropy is not settled, since the spins' response to spin–orbit coupling comes out unstable. An unstable response may be the method's fault, or the calculated collinear order may be no minimum."]}, "run_times": {"this_calculation": ["r²SCAN single point with force-theorem magnetic anisotropy, stopped by an error, 3 runs (76 atoms, 12 k-points, spin-polarised): 2.1 to 3.1 min each on 16 vCPUs (AMD EPYC), summing to 7.4 min."]}}